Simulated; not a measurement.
{"formula": "Al3Si", "space_group": "Pm-3m", "property": "electric field gradients and quadrupole couplings", "method": {"name": "r²SCAN", "program": "dft", "known_error": "In our tests on 74 crystals, 83 quadrupole couplings of various elements lay typically 10% from the measured ones, and within 25% four times in five, though small ones can be far off."}, "notes": ["The gradients are for atoms at rest. Vzz is the tensor's principal value of largest size. A coupling is the size of eQVzz/h, for the isotope's tabulated quadrupole moment Q (Stone, IAEA, INDC(NDS)-0833, 2021)."], "structure": {"cell": {"a": 3.943}, "sites": [["Al", "3c", 0, 0.5, 0.5], ["Si", "1a", 0, 0, 0]], "relaxed_in": "r²SCAN", "starting_structure": "a calculated one from the Alexandria database"}, "values": {"sites": {"Al": {"Vzz_1e21_V_per_m2": -0.77, "asymmetry": 0.0, "Vzz_axis": "along ⟨100⟩", "isotope": "27Al", "quadrupole_coupling_size_MHz": 2.74, "highest_NQR_line_MHz": 0.821}, "Si": {"Vzz_1e21_V_per_m2": 0.0}}}, "ground_state": {"method": "r²SCAN", "program": "dft", "energy_above_hull_meV_per_atom": 155, "magnetic_order": "none"}, "notes_on_the_results": {"notes": ["Among the atoms of Al, Vzz lies along 3 different directions.", "By Löwdin's projections, Al's p orbital along the axis of Vzz holds 0.70 electrons, and the two across it 0.65 each on average. These counts move charge from anions to cations, so they compare only between sites with like neighbours, and to about 0.03 electron. In our tests an imbalance of under 0.2 electron followed the gradient poorly."]}, "run_times": {"this_property": ["r²SCAN single point with electric field gradients, 2 runs (4 atoms): 4 s (6,912 k-points) and 10 s (16,000 k-points) on 4 vCPUs (AMD EPYC).", "r²SCAN single point (4 atoms, 3,456 k-points): 4 s on 4 vCPUs (AMD EPYC).", "Together these used 72 vCPU-seconds."]}}